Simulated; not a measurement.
{"title": "an adsorbed MoCl₄ taking Cl from the terrace, and leaving as MoCl₅, on Mo(110) with 4 Cl on the cell's terrace", "sort": "a metal adatom's uptake of a ligand, and its desorption", "process": "chemical etching, by neutral molecules or atoms in a vacuum, with no ions, light or solvent", "equation": "*MoCl₄ + *Cl → MoCl₅(g)", "notation": "A star marks an atom or group that is bound to the metal, and (g) one molecule in the gas. The adatom is written with every ligand that touches it, whether or not that also touches the terrace.", "surface": "Mo(110), with one Mo adatom as *MoCl₄, and 4 further Cl on the terrace in each cell (3.6 per nm²). A learned potential relaxed 240 arrangements, and DFT 3 of the lowest that have just those ligands on the adatom, a further Cl near it and a whole terrace. The lowest that kept those ligands and the terrace in DFT is used, and another form may be lower.", "series": [{"series": "A metal's adatom takes a ligand from the terrace and desorbs (the element that it takes: Cl; the atoms of that element that it already has: 4; its other ligands, which are O atoms: 0; the atoms of that element on the cell's terrace: 4)", "what_changes": "the metal and its face", "here": "Mo on Mo(110)"}, {"series": "A metal's adatom takes a ligand from the terrace and desorbs (the metal and its face: Mo on Mo(110); the atoms of that element that it already has: 4; its other ligands, which are O atoms: 0; the atoms of that element on the cell's terrace: 4)", "what_changes": "the element that it takes", "here": "Cl"}, {"series": "A metal's adatom takes a ligand from the terrace and desorbs (the metal and its face: Mo on Mo(110); the element that it takes: Cl; its other ligands, which are O atoms: 0; the atoms of that element on the cell's terrace: 4)", "what_changes": "the atoms of that element that it already has", "here": 4}, {"series": "A metal's adatom takes a ligand from the terrace and desorbs (the metal and its face: Mo on Mo(110); the element that it takes: Cl; the atoms of that element that it already has: 4; its other ligands, which are O atoms: 0)", "what_changes": "the atoms of that element on the cell's terrace", "here": 4}], "method": {"slab": "The slab was cut from the bulk crystal, with 4 atomic layers. The lowest 2 are held at the bulk's places. For this record DFT relaxed all but the 32 held atoms of the slab's 73 (Mo₆₅Cl₈), in a periodic cell of 10.89 by 10.89 Å at 109° (1.12 nm²) that is 22.5 Å high.", "dft": "Plane-wave PAW DFT, with a cutoff of 510 eV (around which the plane waves fade out), a 3×3 mesh of k-points centred on Γ, Gaussian smearing of 0.2 eV and a dipole correction. Each gas is one molecule in a box, at the same cutoff. Structures were converged on r²SCAN+rVV10's own forces, to 0.03 eV/Å unless a doubt says otherwise, by our optimiser, in which a learned potential only chooses the next point. Each energy is then a single point with a search for lower electronic states, magnetic ones included. The values in rev-vdW-DF2 and RPBE are such single points on r²SCAN+rVV10's structures, and not those methods' own minima or saddles. RPBE has no dispersion term, so can put a state that dispersion binds, as it does a large adsorbed molecule, far too high.", "search": "Paths were searched with the potential PET-MAD (PET-MAD-S 1.6, learned from r²SCAN without spin), with D3(BJ) added. From 4 choices of reacting atoms it relaxed 240 poses with the bonds half made, tried to climb from 0 of them to saddles, and drove the bonds from 78 other starts, and found 0 paths. The choices were of these sorts: with Cl pulled along the terrace; with Cl pulled off the terrace. A path, or another reaction altogether, may exist. Beside those counts, a second search from 20 new starts, with another learned potential, offered DFT no further path.", "zero_point_terms": "They are harmonic, from the vibrations of 9 atoms at and around the reacting bonds, with all the others held."}, "known_errors": ["This sort of step hasn't been checked against measurements. In a related check of 14 measured bonds of H, O, Cl and I atoms to metals, r²SCAN+rVV10 overbound by a mean 12% (28% in the four with a halogen), where RPBE erred by 5%.", "In 25 such steps whose site and path were searched again, from other seeds and harder, the barrier moved by a mean 0.09 eV (16%). It fell by 0.1 to 0.2 eV in four, and rose by 0.1 to 0.5 eV in six. ", "Energies are electronic ones, extrapolated to no smearing, with no zero-point, thermal or entropy terms and no spin–orbit coupling. They hold for this slab and coverage, and the slab's size wasn't varied for this case.", "The adatom stands for one that a step edge, an ion or earlier etching has supplied, and the cost of making it isn't included. Real metals often etch through a thicker reacted layer, or as dimers and trimers, which weren't calculated."], "doubts": ["The leaving molecule has an open shell, for which semilocal DFT without spin–orbit coupling is less sure. That bears only on the energies to the gas."], "reacting_bonds": {"mechanism_searched": "The adatom binds one more Cl, which may also stay bound to the terrace. The path ends at the adsorbed MoCl₅, if that has a minimum, and the desorption is then given only as an energy.", "bonds_to_form": ["Mo65–Cl70"], "bonds_free_to_break_or_stay": ["Mo57–Cl70", "Mo58–Cl70"]}, "outcome": "No path for this step was found, so the barrier is unknown. The search ended thus: “The search with the potential found no path.” The product is the lowest that a separate search with the potential found, relaxed by DFT.", "values": [{"quantity": "barrier", "definition": "No path was found.", "eV": null}, {"quantity": "reaction energy", "definition": "The energy of the products apart less that of the surface before the step. It's negative where the step releases energy. The surface after is the lowest of 3 relaxed forms.", "eV": {"r²SCAN+rVV10": 7.88, "rev-vdW-DF2": 7.25, "RPBE": 4.7}, "agreement": "The slab's 2 methods with dispersion agree on the sign, and span 0.63 eV, or 8% of r²SCAN+rVV10's value. RPBE, without dispersion, has the same sign as r²SCAN+rVV10.", "zero_point_term_to_add_eV": {"r²SCAN+rVV10": -0.03}}, {"quantity": "reaction energy to the lowest adsorbed product found", "definition": "The energy of the lowest adsorbed product found, less that of the surface before the step. It came from a later check, which compared the minima that DFT had already met with any new ones that a learned potential proposed and DFT relaxed. No path to it is given. In it the adatom is on 3 terrace atoms, and has Cl at 2.36 Å (clear of the terrace), Cl at 2.38 Å (on 1 terrace atom), Cl at 2.47 Å (on 2 terrace atoms), Cl at 2.74 Å (on 3 terrace atoms) and Cl at 2.80 Å (on 3 terrace atoms).", "eV": {"r²SCAN+rVV10": 0.9, "rev-vdW-DF2": 0.86, "RPBE": 0.73}, "agreement": "The slab's 2 methods with dispersion agree on the sign, and span 0.04 eV, or 4% of r²SCAN+rVV10's value. RPBE, without dispersion, has the same sign as r²SCAN+rVV10."}, {"quantity": "desorption energy from the lowest adsorbed product found", "definition": "The energy of the products apart less that of this adsorbed product. No barrier to it was searched for.", "eV": {"r²SCAN+rVV10": 6.98, "rev-vdW-DF2": 6.4, "RPBE": 3.97}, "agreement": "The slab's 2 methods with dispersion agree on the sign, and span 0.58 eV, or 8% of r²SCAN+rVV10's value. RPBE, without dispersion, has the same sign as r²SCAN+rVV10."}], "notes": ["In the surface after the step the other adsorbed Cl atoms are in the lowest arrangement that was relaxed for this record, so the energies to the gas include their rearranging."], "states": {"about": "All of these are r²SCAN+rVV10's, unless a key names another method. An atom's number is its place in the cell, and a bonded neighbour is any atom within about 1.3 times the sum of the covalent radii, which at a saddle can be a mere contact. Energies count from the surface before the step, with any arriving gas far away. Atoms' moments are Hirshfeld's. Where a molecule has no bound empty level, its LUMO is a state of its box. A d band's centre is taken from 10 eV below the Fermi level to 5 eV above. The dipole is the whole cell's, and is positive where its positive end is on top.", "in_order": [{"state": "the surface before the step", "is": "a minimum", "energy_eV": 0.0, "lengths_Å": {"Mo65–Cl70": 4.77, "Mo57–Cl70": 2.44, "Mo58–Cl70": 2.67}, "bonded_neighbours_Å": {"Mo57": "Cl70 2.44, 10 Mo at 2.57 to 3.17", "Mo58": "Cl73 2.56, Cl70 2.67, 10 Mo at 2.67 to 3.19", "Mo65": "Mo49 2.42, Mo50 2.50, Mo61 3.18, Mo54 3.30, Cl67 2.44, Cl66 2.45, Cl68 2.49, Cl69 2.57", "Cl70": "Mo57 2.44, Mo53 2.56, Mo58 2.67"}, "bader_charges_e": {"Mo57": 0.22, "Mo58": 0.26, "Mo65": 0.87, "Cl70": -0.62}, "work_function_eV": 4.56, "d_band_centres_from_the_fermi_level_eV": {"Mo57": -0.47, "Mo58": -0.55, "Mo65": -0.5}, "dipole_e_Å": 0.14}, {"state": "the surface after the step", "is": "a minimum", "bonded_neighbours_Å": {"Mo57": "10 Mo at 2.65 to 3.15", "Mo58": "10 Mo at 2.62 to 3.17"}, "bader_charges_e": {"Mo57": -0.05, "Mo58": -0.02}, "work_function_eV": 4.55, "dipole_e_Å": 0.17}, {"state": "the leaving gas", "is": "a molecule of MoCl₅", "lengths_Å": {"Mo65–Cl70": 2.22}, "bonded_neighbours_Å": {"Mo65": "Cl70 2.22, Cl67 2.24, Cl68 2.24, Cl69 2.31, Cl66 2.31", "Cl70": "Mo65 2.22"}, "bader_charges_e": {"Mo65": 2.08, "Cl70": -0.38}, "moments_muB": {"molecule": 1.0, "Mo65": 0.79}, "homo_lumo_gap_eV": {"r²SCAN+rVV10": 0.49}}]}, "structures": {"about": "Positions in Å of the reacting groups and the atoms that hold them, with the vacuum along +z. The minima and saddles are r²SCAN+rVV10's. The slab is periodic in its plane, so two bonded atoms may be printed a cell apart.", "the surface before the step": "Mo49 3.64 5.09 12.62; Mo50 2.71 7.70 12.62; Mo51 1.76 10.35 12.65; Mo52 4.50 2.59 12.64; Mo53 6.38 5.12 12.55; Mo54 5.39 7.75 12.75; Mo57 -1.74 5.07 12.59; Mo58 8.07 7.76 12.67; Mo61 0.86 5.17 12.71; Mo62 -0.01 7.71 12.62; Mo65 3.11 6.30 14.65; Cl66 5.13 7.55 15.24; Cl67 1.01 5.19 15.19; Cl68 1.82 8.42 14.86; Cl69 4.21 3.98 14.87; Cl70 7.86 5.84 14.51", "the surface after the step": "Mo49 -7.24 5.11 12.62; Mo50 2.79 7.66 12.55; Mo51 -5.41 -0.03 12.63; Mo52 -6.28 2.54 12.56; Mo53 -4.55 5.15 12.58; Mo54 -5.41 7.69 12.62; Mo57 -1.81 5.12 12.58; Mo58 -2.67 7.64 12.56; Mo61 0.84 5.20 12.64; Mo62 0.04 7.68 12.63"}, "run_times": ["search for an adatom's site with the learned potential PET-MAD and D3(BJ), 2 runs (73 atoms): 443 to 843 s each on 16 vCPUs (AMD EPYC).", "r²SCAN+rVV10 relaxation, with the learned potential PET-MAD choosing the steps, 12 runs (67 to 73 atoms): 136 to 516 s each on 16 vCPUs (AMD EPYC, AMD EPYC 9755, Intel Xeon).", "r²SCAN+rVV10 single point, with a search for lower electronic states, 12 runs (67 to 73 atoms): 622 to 1,481 s each on 16 vCPUs (AMD EPYC, AMD EPYC 9755, Intel Xeon).", "r²SCAN+rVV10 relaxations of a molecule in the DFT code, from several shapes and spins (6 atoms): 327 s on 8 vCPUs (AMD EPYC).", "starts for a second search with the learned potential PET-MAD and D3(BJ), 3 runs (73 atoms): 221 to 375 s each on 8 vCPUs (AMD EPYC, Intel Xeon).", "searches for saddles and their ends with a learned potential, and not DFT, 3 runs (73 atoms): 16 to 46 s each on one shared H100.", "single points on a second search's paths with the learned potential PET-MAD and D3(BJ) (73 atoms): 46 s on 4 vCPUs (Intel Xeon).", "search for the step's paths with the learned potential PET-MAD and D3(BJ), 3 runs (73 atoms): 3,018 to 5,899 s each on 16 vCPUs (AMD EPYC, Intel Xeon).", "search for the lowest product with the learned potential PET-MAD and D3(BJ) (73 atoms): 162 s on 16 vCPUs (AMD EPYC).", "relaxations with the learned potential PET-MAD and D3(BJ) (67 atoms): 284 s on 8 vCPUs (AMD EPYC).", "r²SCAN+rVV10 relaxation of a molecule in the DFT code, with the learned potential PET-MAD choosing the steps, 2 runs (6 atoms): 66 to 130 s each on 8 vCPUs (AMD EPYC, Intel Xeon).", "r²SCAN+rVV10 single point of a molecule in the DFT code, with a search for lower electronic states, 2 runs (6 atoms): 58 to 72 s each on 8 vCPUs (AMD EPYC).", "rev-vdW-DF2 single point of a molecule in the DFT code, with a search for lower electronic states (6 atoms): 74 s on 8 vCPUs (AMD EPYC).", "RPBE single point of a molecule in the DFT code, with a search for lower electronic states (6 atoms): 36 s on 8 vCPUs (AMD EPYC).", "rev-vdW-DF2 single point, with a search for lower electronic states, 3 runs (67 to 73 atoms): 306 to 619 s each on 16 vCPUs (AMD EPYC, AMD EPYC 9755, Intel Xeon).", "RPBE single point, with a search for lower electronic states, 3 runs (67 to 73 atoms): 252 to 376 s each on 16 vCPUs (AMD EPYC, Intel Xeon 6975P-C).", "r²SCAN+rVV10 force constants by finite differences in the DFT code, 2 runs (67 to 73 atoms): 723 to 1,954 s each on 16 vCPUs (AMD EPYC, Intel Xeon).", "r²SCAN+rVV10 force constants by finite differences in the DFT code (6 atoms): 450 s on 8 vCPUs (AMD EPYC).", "r²SCAN+rVV10 relaxation, with the learned potential PET-MAD choosing the steps (73 atoms): 722 s on 32 vCPUs (AMD EPYC).", "r²SCAN+rVV10 single point, with a search for lower electronic states (73 atoms): 287 s on 32 vCPUs (AMD EPYC)."]}